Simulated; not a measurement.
{"formula": "UB4", "space_group": "P4/mbm", "property": "relaxed structure and ground state", "method": {"name": "r²SCAN", "program": "VASP 6.6.1", "in_general": "The crystal is relaxed with density functional theory in VASP, a plane-wave PAW code, using r²SCAN, a meta-GGA functional, with spin. DFT starts from a learned potential's guess (PET-MAD or PET-OMat) where that lies near the starting structure, and from the starting structure too where the guess goes far. A few collinear magnetic orders are tried wherever a moment survives, and the relaxation keeps the starting symmetry unless such an order lowers it. All this is at 0 K, for perfectly ordered crystals, without zero-point energy, spin–orbit coupling, a Hubbard U or long-range dispersion forces. VASP gives the energies, forces and stresses, and our own optimiser moves the atoms and the cell, with the stress corrected for the finite cutoff.", "caveats": ["The moments on uranium are the spins alone, without the orbital moment, which opposes the spin and is usually as large or larger. The real moments on uranium, and their order, may be quite different, and in many such metals they vanish.", "Spin–orbit coupling, which is left out, splits the 5f bands of uranium, and DFT can miss strong correlation in them, so the real states at the Fermi level may be quite different.", "In our tests, r²SCAN's volumes for metals with moments on uranium ran from 4% too small to 7% too large."]}, "notes": ["A partly filled 5f shell has several states in r²SCAN, and a calculation can end in one that is up to 0.1 eV per atom above the lowest, with another gap and another ranking of the magnetic orders. In our tests, r²SCAN's volumes for metals with moments on uranium ran from 4% too small to 7% too large.", "The moments on uranium are the spins alone, without the orbital moment, which opposes the spin and is usually as large or larger. The real moments on uranium, and their order, may be quite different, and in many such metals they vanish.", "Uranium has no stable isotope, so this crystal is radioactive."], "caution": "Some of these results are doubtful; see the notes after them.", "values": {"volume_Å3_per_atom": 10.07, "density_g_per_cm3": 9.28, "formation_energy_eV_per_atom": -0.572, "cohesive_energy_eV_per_atom": 6.61, "band_gap_eV": 0.0, "magnetic_order": "antiferromagnetic", "net_spin_moment_μB_per_formula_unit": 0.0, "largest_atomic_spin_moment_μB": 1.82}, "structure": {"cell": {"a": 7.091, "c": 4.006}, "sites": [["U", "4g", 0.1881, 0.6881, 0], ["B", "4e", 0, 0, 0.2], ["B", "4h", 0.4123, 0.9123, 0.5], ["B", "8j", 0.038, 0.1775, 0.5]], "relaxed_in": "r²SCAN", "starting_structure": "a measured one from the Crystallography Open Database", "before_relaxation": {"space_group": "P4/mbm", "cell": {"a": 7.08, "c": 3.978}, "sites": [["U", "4g", 0.19, 0.69, 0], ["B", "4e", 0, 0, 0.213], ["B", "4h", 0.414, 0.914, 0.5], ["B", "8j", 0.042, 0.174, 0.5]]}}, "measured": ["Measured at an unlisted temperature: a = 7.080 Å and c = 3.978 Å (Blum and Bertaut, Acta Crystallographica, 1954; COD 1008113). The relaxed volume is 1.0% larger. In the measured cell, the relaxed fractional coordinates put every atom within 0.06 Å of its measured place."], "notes_on_the_results": {"notes": ["Relaxed UB₄: space group P4/mbm, 20 atoms in the primitive cell, 10.07 Å³ per atom, 9.28 g/cm³", "Neighbours: U has 18 B at 2.70 to 3.01 Å and 5 U (4 at 3.65 and 1 at 3.77 Å). B1 has 5 B (1 at 1.60 and 4 at 1.76 Å) and 4 U at 2.70 Å. B2 has 3 B (2 at 1.70 and 1 at 1.76 Å) and 6 U (4 at 2.89 and 2 at 3.01 Å). B3 has 5 B (1 at 1.70, 2 at 1.76 and 2 at 1.82 Å) and 4 U (2 at 2.74 and 2 at 2.79 Å).", "Formation energy: −0.572 eV per atom, from α-U (space group Cmcm) and α-rhombohedral B (space group R-3m).", "Cohesive energy: 6.61 eV per atom, from free atoms. The elements' own are U 5.54, B 6.16. These all leave out spin–orbit coupling, which usually lowers a free atom's energy more than a bound one's, and so would probably lower the crystal's cohesive energy. U's measured enthalpy of sublimation is 5.5 eV (the OECD NEA's Chemical Thermodynamics). The method's error in an element's own can carry over to a compound's.", "Magnetism: antiferromagnetic, with no net moment. Spins are opposed in half of the U–U pairs at 3.65 Å and in all at 3.77 Å. The spins form alternating (101) layers, 1.7 Å apart. The moments within atomic spheres, whose radii are about 0.4 of each atom's shortest bond and so grow with it, are U ±1.82 μB.", "This is the lowest state found from 12 collinear starts. On the structure relaxed from parallel spins, rougher runs with fewer k-points give the states these energies in meV per U, by the share of U–U pairs that are opposed: this order (half at 3.65 Å, all at 3.74 Å and none at 4.02 Å), −32; parallel, 0; half at 3.65 Å, half at 3.74 Å and none at 4.02 Å, +2.2; none at 3.65 Å, none at 3.74 Å and all at 4.02 Å, +8.5; all at 3.65 Å, none at 3.74 Å and all at 4.02 Å, +224. With each relaxed and with the full k-points, this state lies 40 meV per U below parallel spins. The list leaves out further states, from +24 up.", "The fillings of the 5f orbitals in these states weren't compared, so some of the difference between them may not be a coupling of the spins. A test from parallel spins can end in the filling that they have here, and so can't rule that out.", "This order shifts atoms by up to 0.01 Å, which is averaged out in the structure above.", "Band gap (r²SCAN): none, as the valence and conduction bands overlap, by at least 0.11 eV. The density of states at the Fermi level, averaged over about 0.1 eV, is 0.24 per eV per atom. Spin–orbit coupling, which is left out, splits the 5f bands of uranium, and DFT can miss strong correlation in them, so the real states at the Fermi level may be quite different."]}, "run_times": {"this_calculation": ["VASP, r²SCAN single point, 9 runs (light settings): from 3.0 min (20 atoms, 24 k-points, spin-polarised) to 39 min (40 atoms, 64 k-points, spin-polarised) on 4 vCPUs, summing to 2.3 h.", "VASP, r²SCAN single point, 7 runs (spin-polarised): from 9.1 min (40 atoms, 4×4×4 k-mesh, light settings) to 31 min (40 atoms, 64 k-points, light settings) on 16 vCPUs (AMD EPYC), summing to 2.5 h.", "The learned potential PET-OMat, finite-difference Hessian to precondition DFT's relaxation, 6 runs (20 atoms): 7 to 13 s each on 4 vCPUs, summing to 58 s.", "VASP, r²SCAN relaxation, 5 runs (20 atoms): from 3.5 min (90 k-points, 3 steps) to 54 min (90 k-points, spin-polarised, 4 steps) on 16 vCPUs, summing to 1.8 h.", "VASP, r²SCAN relaxation, unfinished (20 atoms, 90 k-points, spin-polarised): 6.0 h on 16 vCPUs (AMD EPYC).", "VASP, r²SCAN single point with band energies (20 atoms, 224 k-points, bands at 471 k-points, spin-polarised): 40 min on 16 vCPUs (AMD EPYC).", "Together these used 185 vCPU-hours."]}}